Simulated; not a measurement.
{"formula": "Na5AuSe12", "space_group": "P2_1", "property": "relaxed structure and formation energy", "method": {"name": "r²SCAN+rVV10", "program": "dft"}, "notes": ["A learned potential took the relaxation's first steps, and DFT finished it. No distortion of lower symmetry was looked for, except any that an order of spins or orbitals brings, so the crystal may be unstable against one.", "The values with spin–orbit coupling rest on a further run, with no atom moved. All the others leave it out.", "The hull is built from a list of measured and predicted phases of these elements, in the same method. Most of those were relaxed by a learned potential and then loosely by DFT, which in a few left the potential's cell as it was.", "In our tests the cohesive energies of 22 transition metals missed by 0.4 eV per atom on average, and a compound carries its elements' errors in proportion.", "A label such as Na1 counts that element's sites, in the structure's order.", "The formation energy is relative to bcc Na, fcc Au and trigonal Se.", "Our list of phases has no other structure of this formula, so none was compared."], "caution": "Some of these results are doubtful; see the notes after them.", "values": {"formation_energy_eV_per_atom": -0.589, "energy_above_hull_meV_per_atom": 0, "cohesive_energy_eV_per_atom": 2.92, "band_gap_eV": 1.09, "gap_is_direct": false, "least_direct_gap_eV": 1.2, "density_g_per_cm3": 4.47, "volume_Å3_per_atom": 25.98, "magnetic_order": "none", "formation_energy_with_spin_orbit_eV_per_atom": -0.589, "band_gap_with_spin_orbit_eV": 1.09, "least_direct_gap_with_spin_orbit_eV": 1.19, "dimensions_of_bonding": 3, "is_polar": true, "nearest_neighbours_Å": {"Se–Se": 2.36, "Au–Se": 2.51, "Na–Se": 2.82}, "neighbours": {"Na1 and Na3": "6 Se at 2.82 to 3.42 Å [more Se from 3.72 Å]", "Na2 and Na5": "5 Se at 2.82 to 3.16 Å [more Se from 3.76 Å]", "Na4": "6 Se at 2.91 to 3.40 Å [2 more Se at 3.93 to 3.99 Å]", "Au": "6 Se (4 at 2.51 to 2.53 and 2 at 3.39 to 3.41 Å) [AuSe₄ square; 4 more Se at 3.86 to 3.93 Å]", "Se1, Se10 and Se11": "1 Se at 2.37 to 2.39 Å, 1 Au at 2.51 to 2.52 Å (Se–Se–Au 105 to 107°) and 2 Na at 2.96 to 3.07 Å", "Se2": "1 Se at 2.37 Å, 1 Au at 2.53 Å (Se–Se–Au 106°) and 3 Na (1 at 3.06, 1 at 3.15 and 1 at 3.16 Å)", "Se3 and Se9": "1 Se at 2.36 to 2.37 Å and 4 Na at 2.87 to 3.29 Å", "Se4 and Se12": "1 Se at 2.36 to 2.37 Å, 4 Na at 2.82 to 3.01 Å and 1 Au at 3.39 to 3.41 Å", "Se5, Se7 and Se8": "2 Se at 2.36 to 2.39 Å (102 to 107° apart) and 1 Na at 3.26 to 3.42 Å", "Se6": "2 Se at 2.36 and 2.37 Å (102° apart)"}, "shortest_distances_of_other_pairs_Å": {"Na–Na": 3.44, "Na–Au": 3.95}, "lowest_mixture_of_other_formulas": [{"formula": "NaSe3", "space_group": "C2/c", "share_of_atoms": 0.593, "formation_energy_eV_per_atom": -0.513, "structure_is_by_analogy": true}, {"formula": "NaAuSe2", "space_group": "P2_1/c", "share_of_atoms": 0.222, "formation_energy_eV_per_atom": -0.586, "structure_is_from": "the Materials Project"}, {"formula": "Na2Se3", "space_group": "Pnma", "share_of_atoms": 0.185, "formation_energy_eV_per_atom": -0.809, "structure_is_by_analogy": true}], "energy_above_that_mixture_meV_per_atom": -5}, "measured": ["Measured at an unlisted temperature: a = 7.145 Å, b = 16.790 Å, c = 8.291 Å and β = 107.13° (Klepp et al., Journal of Alloys and Compounds, 1998; COD 1510252). The relaxed volume is 1.6% smaller. In the measured cell, the relaxed fractional coordinates put every atom within 0.17 Å of its measured place.", "Measured: volume 26.40 Å³/atom (diffraction)."], "structure": {"cell": {"a": 7.142, "b": 16.556, "c": 8.281, "beta": 107.22}, "sites": [["Na", "2a", 0.1224, 0, 0.0967], ["Na", "2a", 0.23, 0.1955, 0.0148], ["Na", "2a", 0.208, 0.7749, 0.3477], ["Na", "2a", 0.2852, 0.5548, 0.5776], ["Na", "2a", 0.3408, 0.3722, 0.2902], ["Au", "2a", 0.2114, 0.7847, 0.8427], ["Se", "2a", 0.003, 0.849, 0.573], ["Se", "2a", 0.0377, 0.6514, 0.7547], ["Se", "2a", 0.0464, 0.5919, 0.227], ["Se", "2a", 0.0933, 0.3553, 0.9405], ["Se", "2a", 0.1516, 0.9759, 0.5502], ["Se", "2a", 0.2323, 0.1793, 0.4845], ["Se", "2a", 0.3152, 0.5872, 0.1163], ["Se", "2a", 0.3548, 0.3891, 0.8313], ["Se", "2a", 0.3915, 0.943, 0.415], ["Se", "2a", 0.3896, 0.9167, 0.9182], ["Se", "2a", 0.4245, 0.7221, 0.1118], ["Se", "2a", 0.4856, 0.2028, 0.36]], "relaxed_in": "r²SCAN+rVV10", "before_relaxation": {"source": "a measured one from the Crystallography Open Database", "space_group": "P2_1", "cell": {"a": 7.145, "b": 16.79, "c": 8.291, "beta": 107.13}, "sites": [["Na", "2a", 0.118, 0, 0.1084], ["Na", "2a", 0.2192, 0.196, 0.0165], ["Na", "2a", 0.219, 0.7783, 0.3491], ["Na", "2a", 0.2961, 0.5609, 0.5689], ["Na", "2a", 0.3334, 0.3769, 0.2848], ["Au", "2a", 0.2174, 0.7858, 0.8409], ["Se", "2a", 0.0135, 0.8524, 0.5777], ["Se", "2a", 0.0442, 0.6566, 0.7446], ["Se", "2a", 0.0577, 0.5881, 0.2153], ["Se", "2a", 0.0929, 0.3541, 0.9349], ["Se", "2a", 0.1565, 0.9777, 0.5591], ["Se", "2a", 0.2248, 0.1834, 0.4912], ["Se", "2a", 0.3238, 0.588, 0.1038], ["Se", "2a", 0.3512, 0.3877, 0.8243], ["Se", "2a", 0.3928, 0.9462, 0.421], ["Se", "2a", 0.3944, 0.914, 0.9269], ["Se", "2a", 0.4244, 0.7212, 0.1046], ["Se", "2a", 0.4732, 0.2062, 0.3629]]}}, "notes_on_the_results": {"notes": ["Through its 5 to 6 Se, each Na shares edges with 1 to 4 Na and 1 to 2 Au, and corners with 6 to 9 Na (Na–Se–Na 85 to 174°) and 0 to 1 Au. Through its 6 Se, Au shares edges with 8 Na, and a corner with 1 Na.", "The relaxed crystal is itself among the listed phases, one from the Materials Project, and the Materials Project or the COD lists a sample in its space group.", "No moments survive from a start with parallel spins.", "The band gap is indirect, from a point near k = (0.05, 0, 0.4) to a point near k = (0.47, 0, −0.12). The least direct gap lies at a point near k = (0.37, 0, 0.3). Here k is in the reciprocal axes of the conventional cell.", "At its size, the gap in r²SCAN+rVV10 is typically 20 to 40% too narrow, by our tests, and can be under half the real one."], "on_the_method": {"known_error": "On compounds with a large volume per atom in our tests, it missed measured formation enthalpies by 0.06 eV per atom and volumes by 1.7% on average. Its competing phases and elements may have used any of our builds. Put on one zero, their energies agreed within 0.13 meV per atom in nine of ten, but about one magnetic run in fifty ended in another state."}}, "run_times": {"relaxation_and_ground_state": ["The learned potential PET-MAD, first guess at the structure, which DFT may not use (36 atoms): 13 s on 4 vCPUs (AMD EPYC).", "r²SCAN+rVV10 single point, 2 runs (36 atoms): 58 s (48 k-points) and 65 s (12 k-points, spin-polarised) on 16 vCPUs (Intel Xeon).", "r²SCAN+rVV10 single point (36 atoms, 8 k-points): 65 s on 4 vCPUs (Intel Xeon).", "r²SCAN+rVV10 relaxation (36 atoms, 12 k-points, 9 steps): 74 s on 16 vCPUs (Intel Xeon).", "r²SCAN+rVV10 single point with band energies, 3 runs (36 atoms, 12 k-points): from 40 s (bands at 50 k-points) to 2.6 min (bands at 45 k-points) on 16 vCPUs, summing to 5.5 min.", "r²SCAN+rVV10+SOC single point with band energies (36 atoms, 8 k-points, bands at 15 k-points): 3.2 min on 16 vCPUs (Intel Xeon).", "Together these used 3.3 vCPU-hours."]}}